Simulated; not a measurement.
{"formula": "CuScSnS3", "space_group": "Cmcm", "property": "spin–orbit splittings at the band edges", "method": {"name": "r²SCAN with spin–orbit coupling", "program": "dft", "known_error": "In our tests on 11 semiconductors with no atom heavier than tellurium, r²SCAN's split-off energies were typically 5% under the measured ones (in Carrier and Wei, arXiv:cond-mat/0403409), while its gaps are usually too narrow, and its spin splittings have had only one test against measurement (Sakano et al., arXiv:1205.3005)."}, "notes": ["The bands, and so the gap, were made self-consistent with spin–orbit coupling, with no atom moved.", "The crystal has an inversion, which with time reversal keeps every level twofold, so no band's spins are split.", "Coordinates of k are in the reciprocal axes of the conventional cell.", "The remaining notes are on the crystal's structure and ground state.", "r²SCAN puts Cu's and Ag's filled d levels too high, so such a compound's gap is typically 0.6 to 1.1 eV too narrow, and can close."], "values": {"r²SCAN_gap_without_the_coupling_eV": 1.02, "r²SCAN_gap_with_the_coupling_eV": 1.0, "valence_top_at": "Γ", "conduction_bottom_at": "zone-boundary point k = (0.5, 0.5, 0)", "valence_spin_splitting_meV": 0, "valence_spin_splitting_coefficient_α_eV_Å": 0, "conduction_spin_splitting_meV": 0, "conduction_spin_splitting_coefficient_α_eV_Å": 0}, "structure": {"cell": {"a": 3.771, "b": 12.727, "c": 9.72}, "sites": [["Cu", "4c", 0, 0.4692, 0.25], ["Sc", "4a", 0, 0, 0], ["Sn", "4c", 0, 0.7513, 0.25], ["S", "4c", 0, 0.0772, 0.25], ["S", "8f", 0, 0.3651, 0.0594]], "relaxed_in": "r²SCAN", "starting_structure": "a calculated one from the Open Quantum Materials Database"}, "ground_state": {"method": "r²SCAN", "program": "dft", "energy_above_hull_meV_per_atom": 55, "magnetic_order": "none"}, "notes_on_the_results": {"notes": ["Without the coupling, neither edge is a threefold level that lies clear of the other bands, so no split-off energy is given."]}, "run_times": {"this_property": ["r²SCAN+SOC single point with band energies (12 atoms, 48 k-points, with a search for the band edges over many further k-points): 10 s on 16 vCPUs (AMD EPYC)."]}}